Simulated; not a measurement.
{"film": "amorphous In–Ga–Zn oxide (In:Ga:Zn = 5:1:3)", "atoms_in_a_cell": {"In": 40, "Ga": 8, "Zn": 24, "O": 96}, "method": "Plane-wave PAW calculations in our DFT code, on periodic amorphous cells of about 72 metal atoms, which a learned potential quenched and r²SCAN relaxed. The other methods are single points there, and the nuclei are at rest. DD-PBE0 has 1/ε∞ of exact exchange, and HISS is a double range-separated hybrid. DD-RSH-CAM has Thomas and Fermi's range here, counting the d shells, which isn't fitted to ε(q) as the published method's is. In the gaps that share is 0.255 and that range 1.28 Å⁻¹, while for ε∞ DD-PBE0's share is 1.11 over r²SCAN's ε∞ of the cell. The structures are from the one k-point (¼, ¼, ¼), and the levels and masses from a 2×2×2 mesh that includes Γ. Permittivities are by perturbation theory, with the field on a shifted 2×2×2 mesh. The middle of the smooth cutoff is at 540 eV, or 510 in the hybrids and 570 in TASK, and the ageing's trials were at 330.", "film's_making": "The film is modelled by 6 cubic, periodic and stoichiometric cells of 168 atoms, with no surface and no hydrogen of their own. A learned potential cooled each from a melt, at 10 K/ps from 1,900 to 700 K, at no pressure. 2 more of this film's cells were dropped for beginning to crystallise. r²SCAN relaxed the cells to zero pressure, though a cube keeps a shear stress of about 1 GPa, and aged them: it put a vacancy (neutral, and +2) or a proton at each O, or a hydride beside each metal atom, relaxed, undid that and relaxed again, and kept any form that was over 0.04 eV lower with no O–O or metal–metal bond. A wider search can still find lower ones. A sputtered or ALD film isn't made so, and its structure may differ.", "definitions": "The gap is from the highest filled level to the lowest empty one. The former is a localised tail state, so it isn't a Tauc gap. An edge's zero is the electrostatic potential within 0.5 Å of the O nuclei, less the free atom's, as a mean. It depends on the PAW datasets, so only changes between films in one method mean anything. Those aren't band offsets, since the zero moves with O's neighbours, as a core level does. The mass is the mean of three at the conduction band's minimum, with no carriers. The ions' part is harmonic and at fixed strain, and one soft mode can raise it greatly, so a film's is its cells' median. A metal atom is bonded to each O within 2.65 Å for In, 2.4 for Ga and 2.5 for Zn. The number of atoms that a state is spread over is the inverse of the sum of their shares' squares. Bragg strength is the mean of the three largest |⟨exp(ik·r)⟩|², and crystal-like atoms are counted by Steinhardt's q₆, each for the more ordered of the cations and the anions. A cell that passed 0.35 or 25% was dropped.", "known_errors": "In one cell of InGaZnO₄, Γ alone gave gaps within 0.05 eV (1.1%) of this mesh's in r²SCAN, TASK, HSE06, PBE0, DD-RSH-CAM and G₀W₀, and finer meshes raised r²SCAN's ε∞ by 0.4%. G₀W₀'s gap there, at Γ, was 21% wider from HSE06 than from r²SCAN. Before any ageing, eight cells of InGaZnO₄ that were three times as large had mean gaps at Γ 11 ± 4% narrower in r²SCAN and 7 ± 2% in HSE06 than eight of this size (with standard errors). So the gap isn't converged in size, probably since a larger cell holds a deeper tail state. In r²SCAN those cells were 1.3 ± 0.8% denser, and their mean bonds 0.1 to 0.2% longer. For ten cells drawn at random across the films, r²SCAN in VASP (at 600 eV, with its own PAW datasets) gave gaps at Γ 1.2 to 2.7% narrower than our DFT code's, and pressures of 0.8 to 1.1 GPa, which our DFT code's stiffnesses turn into 0.8 to 1.2% more volume. With harder datasets, at 750 eV and Γ alone, one of them had −0.6 GPa.", "lab_check": "Against measured films, r²SCAN's densities of InGaZnO₄, In₂O₃ and Ga₂O₃ were 2.3% off and the peaks of six bond lengths 0.9% (root mean squares), within our bars of 5 and 2%. Ten measured gaps, of eight compositions from In:Ga:Zn 1:0:1 to Ga₂O₃, were compared with the nearest of ours. On average HSE06's were 21% too narrow, which misses our bar of 15%, r²SCAN's 56%, TASK's 25% and those of G₀W₀ on r²SCAN 6%, while HISS's were 8% too wide, DD-PBE0's 9% and DD-RSH-CAM's 34%. A measured gap is an extrapolated onset, which leaves out the tail states that set these. HSE06's changes with composition were off by 18% of the measured changes (0.14 eV), within our bar of 50%. With no bar set, for InGaZnO₄ and Ga₂O₃ the root of DD-PBE0's ε∞ was 3 to 5% under the refractive index at 620 to 980 nm, and that ε∞ with the ions' part was 1 and 10% over the static permittivity. The masses and edges weren't checked.", "network_in_r²SCAN": {"percent_of_atoms_by_their_number_of_bonds": {"In": {"4": 1, "5": 45, "6": 54, "7": 0}, "Ga": {"4": 77, "5": 19, "6": 4}, "Zn": {"3": 1, "4": 75, "5": 24, "6": 1}, "O": {"3": 29, "4": 69, "5": 1}}, "bonds'_quartiles_Å": {"In–O": [2.114, 2.164, 2.231], "Ga–O": [1.837, 1.863, 1.898], "Zn–O": [1.95, 1.994, 2.051]}, "percent_of_linked_polyhedra_that_share": {"a corner": 75, "an edge": 24, "a face": 1}, "radius_of_a_cell's_widest_void_to_the_nuclei_Å": 2.5, "Bragg_strength": 0.19, "percent_of_crystal-like_atoms": 5, "mean_Bader_charges_e": {"In": 1.93, "Ga": 1.93, "Zn": 1.3, "O": -1.29}}, "edge_states_in_HSE06": {"highest_filled": {"atoms_that_it_is_spread_over": 12, "percent_on": {"In": 3, "Ga": 0, "Zn": 9, "O": 88}}, "lowest_empty": {"atoms_that_it_is_spread_over": 153, "percent_on": {"In": 32, "Ga": 4, "Zn": 13, "O": 51}}}, "warnings_on_these_values": ["permittivities: soft_polar_mode (in 5 of 6 cells)"], "values": {"gap, in eV": {"mean": {"r²SCAN": 1.08, "TASK": 1.99, "HSE06": 2.14, "HISS": 3.05, "DD-PBE0": 2.88, "DD-RSH-CAM": 3.64, "G₀W₀ on r²SCAN": 2.42}, "standard_deviation_over_cells": {"r²SCAN": 0.1, "TASK": 0.11, "HSE06": 0.09, "HISS": 0.09, "DD-PBE0": 0.09, "DD-RSH-CAM": 0.08, "G₀W₀ on r²SCAN": 0.11}}, "valence edge against a reference at the O atoms, in eV": {"mean": {"r²SCAN": -10.22, "TASK": -10.73, "HSE06": -11.02, "HISS": -12.05, "DD-PBE0": -11.47, "DD-RSH-CAM": -12.27}, "standard_deviation_over_cells": {"r²SCAN": 0.08, "TASK": 0.09, "HSE06": 0.07, "HISS": 0.07, "DD-PBE0": 0.07, "DD-RSH-CAM": 0.07}}, "conduction edge against a reference at the O atoms, in eV": {"mean": {"r²SCAN": -9.14, "TASK": -8.74, "HSE06": -8.88, "HISS": -8.99, "DD-PBE0": -8.59, "DD-RSH-CAM": -8.62}, "standard_deviation_over_cells": {"r²SCAN": 0.03, "TASK": 0.04, "HSE06": 0.03, "HISS": 0.03, "DD-PBE0": 0.03, "DD-RSH-CAM": 0.03}}, "electron's effective mass, in m₀": {"mean": {"r²SCAN": 0.205, "TASK": 0.258, "HSE06": 0.233}, "standard_deviation_over_cells": {"r²SCAN": 0.004, "TASK": 0.004, "HSE06": 0.003}}, "optical permittivity ε∞": {"mean": {"r²SCAN": 4.36, "DD-PBE0": 3.92}, "standard_deviation_over_cells": {"r²SCAN": 0.05, "DD-PBE0": 0.05}}, "ions' part of the static permittivity": {"median": {"r²SCAN": 10.4}, "standard_deviation_over_cells": {"r²SCAN": 0.8}}, "density, in g/cm³": {"mean": {"r²SCAN": 6.31}, "standard_deviation_over_cells": {"r²SCAN": 0.07}}, "mean In–O bond, in Å": {"mean": {"r²SCAN": 2.184}, "standard_deviation_over_cells": {"r²SCAN": 0.005}}, "mean Ga–O bond, in Å": {"mean": {"r²SCAN": 1.882}, "standard_deviation_over_cells": {"r²SCAN": 0.03}}, "mean Zn–O bond, in Å": {"mean": {"r²SCAN": 2.014}, "standard_deviation_over_cells": {"r²SCAN": 0.007}}, "mean number of bonds of In": {"mean": {"r²SCAN": 5.53}, "standard_deviation_over_cells": {"r²SCAN": 0.08}}, "mean number of bonds of Ga": {"mean": {"r²SCAN": 4.27}, "standard_deviation_over_cells": {"r²SCAN": 0.27}}, "mean number of bonds of Zn": {"mean": {"r²SCAN": 4.24}, "standard_deviation_over_cells": {"r²SCAN": 0.08}}, "mean number of bonds of O": {"mean": {"r²SCAN": 3.72}, "standard_deviation_over_cells": {"r²SCAN": 0.03}}}, "ageing_in_r²SCAN": {"trials": 2737, "of_which_lowered_the_cell": 14, "lower_forms_taken": 11, "each_cell's_fall_in_energy_eV": [0.0, 0.0, 0.71, 0.14, 0.64, 0.0], "like_trials_afterwards_at_random_sites": 144, "falls_of_over_0.04_eV_in_those": []}, "note_on_the_runs": "A run of the ageing, or of its test, holds dozens to hundreds of relaxations, of which only the longest gives the steps and atoms below. A figure in a warning there is one run's.", "run_times": ["anneals by molecular dynamics, and relaxations with a learned potential, and not DFT, 7 runs (168 atoms): 139 to 1,126 s each on one shared H100.", "r²SCAN relaxation of the atoms and the volume, in our DFT code, 10 runs (168 atoms): 10 to 21 s each on one H200.", "r²SCAN relaxations that age the cell, in our DFT code, 14 runs (167 to 169 atoms): 52 to 1,221 s each on one H200.", "permittivities by perturbation theory, in r²SCAN and then DD-PBE0, in our DFT code, 6 runs (168 atoms): 175 to 184 s each on one H200.", "single points in r²SCAN, TASK, HSE06, HISS, DD-PBE0, DD-RSH-CAM, with the search for lower states, in our DFT code, 6 runs (168 atoms): 187 to 212 s each on one H200.", "G₀W₀ on r²SCAN, in our DFT code, 6 runs (168 atoms): 41 to 49 s each on one H200.", "effective masses by perturbation theory, in r²SCAN, TASK and HSE06, in our DFT code, 6 runs (168 atoms): 24 to 28 s each on one H200.", "r²SCAN relaxations that test the cell's ageing, in our DFT code, 6 runs (167 atoms): 78 to 99 s each on one H200."]}